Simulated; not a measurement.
{"material": "amorphous Zr₀.₉Si₀.₁O₂ on monolayer MoS₂", "family": "amorphous insulators on monolayer channels", "design": {"channel": "MoS2", "host": "Zr", "guest": "Si", "share": 0.1, "nitrogen": 0}, "what": "one periodic stack of amorphous Zr₀.₉Si₀.₁O₂ and monolayer MoS₂, with two interfaces", "formula": "Mo12Zr33H8O78S24Si4", "method": "A stack is periodic, with one perfect trigonal prismatic sheet of 12 formula units between the two faces of a film of the insulator. The film was melted and quenched alone by the learned potential PET-MAD, with every mass set to 25 u, and four hydrogens on each face, which extra anions balance (two H₂O in an oxide). Restraints kept it within 21 Å, the anions apart, and each hydrogen on an anion near its face. That potential, with D3's dispersion, laid the sheet on the film and set the stack's height. Then r²SCAN+rVV10 relaxed its atoms for up to about eight steps at Γ, and r²SCAN at one other k-point lined up the sheet and the film's middle by the potentials at their atoms. The insulator's edges are medians over 6 cells of the glass alone, which PET-MAD quenched and r²SCAN relaxed. They are from PBE0 with 1/ε∞ of exact exchange, in one snapshot of PET-MAD's zero-point and 300 K vibrations. The sheet is cut from the 2H crystal, as r²SCAN+rVV10 relaxes that. Its edges are the free sheet's in HSE06, each moved as spin–orbit coupling moves r²SCAN's. The code is our DFT code, but for the crystal, the spin–orbit shifts and the glass's ε∞, which are VASP's.", "check_against_measurements": {"summary": "This method failed its check, against 20 barriers for holes by photoemission on MoS₂ and WS₂ of one or more layers. A change of insulator was 1.31 eV off (root mean square), where 0.5 was allowed and predicting no change gives 1.28. The values were 1.0 eV off, and the worst, one each of TiO₂ and ZnO, 2.5 eV. Three changes of channel on silica were 0.95 eV off, against 0.57. Six conduction edges by internal photoemission were from 0.4 eV too low to 1.4 eV too high. These figures are from before hydrogen was tethered to the anions in the melt. The channel's gap, which the barrier for electrons subtracts, is unchecked, as are the density, the permittivity and the bonds.", "properties": {}}, "caveats": ["The barriers rest on the dipoles of the film's faces, which the potential and the assumed amount of hydrogen set, and the standard errors leave that out. The potential feels no long-range field, and nothing keeps a film unpolarised. So a stack's barriers are for the film's middle, between faces whose own can differ by 2 eV. An insulator that is grown on a sheet may meet it quite differently, and its screening of the sheet's gap isn't included.", "A stack has a gap if r²SCAN gives it over 0.3 eV at its one k-point. The others are averaged in, and the mean is unsound if they are the majority.", "By our own rule, a cell is partly crystallised if its cations' strongest Bragg peak is over half a perfect crystal's. Glassy ones have 0.15 to 0.4 of it, and some lie between.", "The hybrid's gaps of these glasses can miss those of real films by about 2 eV either way. Silica's is 9.9 eV against a measured 8.9 (Afanas'ev and Stesmans, 2000).", "The quick quench leaves defects in some films, such as molecules of water, or silicon with under four anions."], "against_photoemission": "This very pair wasn't compared. In the check's ZrO₂ on monolayer MoS₂, the barrier for holes is 1.51 eV below one group's measured value. In the check's ZrO₂ on multilayer MoS₂, the barrier for holes is 0.23 eV above one group's measured value. Those two groups' measurements conflict by about 1.7 eV, once the calculated change with thickness is allowed for. This design may miss by another amount.", "this_stack": {"electron_barrier_ev": 0.976, "hole_barrier_ev": 2.633, "r2scan_gap_at_one_k_point_ev": 2.115}, "mean_of_all_stacks": {"electron_barrier_ev": 1.782, "hole_barrier_ev": 1.828, "percent_with_a_gap": 100.0}, "partly_crystallised": false, "strongest_bragg_peak_of_the_cations": 0.349, "closest_pair_across_without_hydrogen": {"atoms": "S–O", "angstrom": 2.77}, "hydrogens_on_no_anion": 0, "oxygens_with_two_or_more_hydrogens": 0, "silicons_with_under_four_anions": 0, "quench_ps": 14.1, "structure_from_learned_potential": {"lattice_angstrom": [[11.0, 0.0, 0.0], [-5.5, 9.526, 0.0], [0.0, 0.0, 24.108]], "sites_fractional": [["Mo", 0.1544, 0.6623, 0.065], ["S", 0.8219, 0.3283, 0.9998], ["S", 0.8204, 0.3289, 0.1289], ["Mo", 0.3213, 0.9948, 0.0643], ["S", 0.9882, 0.6628, 0.0005], ["S", 0.9869, 0.6615, 0.1293], ["Mo", 0.1537, 0.1602, 0.0638], ["S", 0.822, 0.8285, 0.9999], ["S", 0.8205, 0.8278, 0.1289], ["Mo", 0.3205, 0.4949, 0.0644], ["S", 0.9872, 0.1619, 0.9999], ["S", 0.9881, 0.1612, 0.1288], ["Mo", 0.4876, 0.8297, 0.064], ["S", 0.154, 0.4949, 0.0006], ["S", 0.1546, 0.4952, 0.1294], ["Mo", 0.4885, 0.3284, 0.0637], ["S", 0.1545, 0.9937, 1.0], ["S", 0.155, 0.9953, 0.1289], ["Mo", 0.655, 0.6613, 0.0639], ["S", 0.3207, 0.3284, 0.9996], ["S", 0.3199, 0.327, 0.1278], ["Mo", 0.8206, 0.9944, 0.0644], ["S", 0.4873, 0.6618, 0.9998], ["S", 0.4878, 0.6637, 0.1276], ["Mo", 0.6545, 0.1614, 0.0643], ["S", 0.3207, 0.8283, 0.0001], ["S", 0.3222, 0.8302, 0.1294], ["Mo", 0.8218, 0.4953, 0.0638], ["S", 0.4879, 0.161, 0.9995], ["S", 0.4879, 0.1631, 0.1284], ["Mo", 0.988, 0.8281, 0.0648], ["S", 0.6554, 0.4952, 0.9991], ["S", 0.6564, 0.4949, 0.1276], ["Mo", 0.9874, 0.3284, 0.0649], ["S", 0.6545, 0.995, 0.9996], ["S", 0.6541, 0.9949, 0.1288], ["Zr", 0.8882, 0.1628, 0.6085], ["O", 0.1794, 0.1119, 0.7235], ["O", 0.3513, 0.2296, 0.4787], ["Zr", 0.5166, 0.97, 0.4012], ["Zr", 0.3661, 0.0307, 0.2783], ["O", 0.1043, 0.3748, 0.4889], ["Si", 0.6182, 0.526, 0.3722], ["O", 0.4635, 0.0645, 0.4721], ["Zr", 0.209, 0.7801, 0.5584], ["Zr", 0.246, 0.2571, 0.6629], ["O", 0.1512, 0.3501, 0.7151], ["Zr", 0.6104, 0.294, 0.6686], ["O", 0.2141, 0.9646, 0.5211], ["O", 0.4271, 0.6545, 0.6974], ["O", 0.785, 0.4979, 0.6375], ["O", 0.6565, 0.6855, 0.4898], ["Zr", 0.9015, 0.6236, 0.7134], ["O", 0.8194, 0.1499, 0.2477], ["Zr", 0.482, 0.839, 0.6437], ["O", 0.463, 0.3607, 0.6805], ["O", 0.6707, 0.6789, 0.3436], ["O", 0.8792, 0.9326, 0.6209], ["O", 0.72, 0.6815, 0.7037], ["O", 0.756, 0.5305, 0.3993], ["Zr", 0.5853, 0.1022, 0.5498], ["O", 0.5695, 0.8665, 0.4996], ["O", 0.4649, 0.1023, 0.6942], ["Zr", 0.2097, 0.5566, 0.6932], ["O", 0.2872, 0.6581, 0.5064], ["Zr", 0.9, 0.1952, 0.461], ["O", 0.2484, 0.2648, 0.3569], ["O", 0.2514, 0.0922, 0.6241], ["Zr", 0.3882, 0.3683, 0.282], ["O", 0.4995, 0.4875, 0.4221], ["O", 0.1038, 0.8831, 0.8629], ["O", 0.2512, 0.9434, 0.7735], ["Zr", 0.0838, 0.0594, 0.3631], ["O", 0.8881, 0.0667, 0.529], ["O", 0.0393, 0.7023, 0.4408], ["O", 0.7636, 0.4025, 0.8474], ["O", 0.1128, 0.5901, 0.3616], ["O", 0.6309, 0.9773, 0.3232], ["O", 0.5949, 0.7495, 0.6118], ["O", 0.7346, 0.238, 0.6227], ["O", 0.0131, 0.8432, 0.7142], ["Zr", 0.5477, 0.4273, 0.5166], ["Zr", 0.3213, 0.6575, 0.338], ["Zr", 0.1525, 0.8074, 0.3647], ["O", 0.2066, 0.5881, 0.7791], ["O", 0.6729, 0.9992, 0.595], ["O", 0.6132, 0.1505, 0.7978], ["Zr", 0.1125, 0.5569, 0.4479], ["Zr", 0.2264, 0.9494, 0.6855], ["O", 0.3299, 0.5208, 0.2933], ["O", 0.5573, 0.0989, 0.2474], ["O", 0.208, 0.9978, 0.4169], ["Zr", 0.472, 0.97, 0.7635], ["Zr", 0.0844, 0.9849, 0.7925], ["O", 0.8944, 0.1223, 0.6889], ["O", 0.737, 0.3841, 0.7373], ["Zr", 0.9977, 0.2028, 0.7645], ["O", 0.2919, 0.8106, 0.3003], ["Zr", 0.8602, 0.7, 0.4612], ["O", 0.96, 0.4412, 0.2718], ["O", 0.1037, 0.8283, 0.6131], ["O", 0.3685, 0.4706, 0.5104], ["O", 0.6139, 0.9251, 0.7123], ["O", 0.2811, 0.5327, 0.4126], ["O", 0.914, 0.0221, 0.32], ["O", 0.7414, 0.0366, 0.4201], ["O", 0.0999, 0.1925, 0.5971], ["O", 0.135, 0.6406, 0.8956], ["O", 0.3146, 0.8054, 0.412], ["Zr", 0.7457, 0.8835, 0.3625], ["O", 0.042, 0.5786, 0.5355], ["Zr", 0.7302, 0.8602, 0.546], ["O", 0.2665, 0.6634, 0.6117], ["O", 0.331, 0.1808, 0.2516], ["O", 0.4416, 0.0635, 0.3542], ["Si", 0.6865, 0.1236, 0.2868], ["Zr", 0.8848, 0.4529, 0.3437], ["O", 0.7339, 0.2532, 0.3302], ["Zr", 0.1716, 0.7398, 0.8251], ["Zr", 0.5347, 0.5698, 0.6598], ["O", 0.9561, 0.6715, 0.3236], ["O", 0.5596, 0.2685, 0.5654], ["Zr", 0.206, 0.4792, 0.5619], ["Zr", 0.7889, 0.8962, 0.7001], ["O", 0.5621, 0.5087, 0.5855], ["Zr", 0.8464, 0.4323, 0.5716], ["O", 0.5176, 0.773, 0.3877], ["O", 0.3876, 0.8351, 0.8224], ["O", 0.9004, 0.8664, 0.4067], ["O", 0.007, 0.3773, 0.5999], ["Si", 0.7503, 0.3048, 0.7947], ["O", 0.4995, 0.4865, 0.219], ["Si", 0.311, 0.0651, 0.47], ["O", 0.7857, 0.2406, 0.5187], ["O", 0.5526, 0.4042, 0.3266], ["O", 0.0464, 0.5854, 0.6865], ["Zr", 0.0666, 0.9905, 0.576], ["O", 0.4083, 0.9315, 0.5852], ["O", 0.8896, 0.9685, 0.7709], ["O", 0.1528, 0.9546, 0.314], ["O", 0.3051, 0.4549, 0.6284], ["O", 0.1034, 0.1606, 0.8216], ["O", 0.8873, 0.2852, 0.7906], ["O", 0.9132, 0.8327, 0.5269], ["O", 0.932, 0.3798, 0.4182], ["Zr", 0.4665, 0.6707, 0.4651], ["O", 0.0619, 0.1619, 0.4333], ["Zr", 0.2588, 0.3392, 0.4373], ["O", 0.7649, 0.5109, 0.5114], ["O", 0.3276, 0.83, 0.6969], ["O", 0.9756, 0.6438, 0.7899], ["H", 0.8968, 0.7066, 0.3104], ["H", 0.8754, 0.1147, 0.2654], ["H", 0.5177, 0.5808, 0.2148], ["H", 0.9259, 0.3519, 0.253], ["H", 0.0827, 0.8834, 0.9017], ["H", 0.047, 0.5667, 0.9093], ["H", 0.8338, 0.4996, 0.8399], ["H", 0.2967, 0.6098, 0.7942]]}, "structure_after_r2scan": {"lattice_angstrom": [[11.0, 0.0, 0.0], [-5.5, 9.526, 0.0], [0.0, 0.0, 24.108]], "sites_fractional": [["Mo", 0.1455, 0.6539, 0.0639], ["S", 0.813, 0.3197, 0.9986], ["S", 0.8112, 0.3203, 0.1285], ["Mo", 0.3122, 0.9872, 0.0632], ["S", 0.9791, 0.6542, 0.9991], ["S", 0.9779, 0.6529, 0.1285], ["Mo", 0.145, 0.1537, 0.0632], ["S", 0.8123, 0.8206, 0.9987], ["S", 0.8112, 0.8196, 0.1285], ["Mo", 0.3118, 0.4867, 0.0637], ["S", 0.9781, 0.1539, 0.9989], ["S", 0.9791, 0.1529, 0.1286], ["Mo", 0.4788, 0.8215, 0.063], ["S", 0.1448, 0.486, 0.9998], ["S", 0.1457, 0.487, 0.129], ["Mo", 0.4787, 0.3206, 0.0629], ["S", 0.1445, 0.9863, 0.9989], ["S", 0.1455, 0.987, 0.1283], ["Mo", 0.6457, 0.6533, 0.0631], ["S", 0.3115, 0.3206, 0.9984], ["S", 0.3114, 0.3196, 0.1278], ["Mo", 0.8117, 0.9868, 0.0637], ["S", 0.4783, 0.6535, 0.9985], ["S", 0.4791, 0.6557, 0.1272], ["Mo", 0.6453, 0.1536, 0.0634], ["S", 0.3113, 0.8201, 0.9986], ["S", 0.3127, 0.8217, 0.1285], ["Mo", 0.8124, 0.4866, 0.0629], ["S", 0.4788, 0.1536, 0.9983], ["S", 0.4785, 0.1546, 0.1276], ["Mo", 0.9781, 0.8198, 0.0638], ["S", 0.6457, 0.487, 0.998], ["S", 0.6472, 0.4864, 0.127], ["Mo", 0.9785, 0.3198, 0.0643], ["S", 0.6459, 0.9875, 0.9984], ["S", 0.6449, 0.987, 0.1281], ["Zr", 0.8914, 0.1665, 0.6088], ["O", 0.1852, 0.1139, 0.724], ["O", 0.3546, 0.2338, 0.4782], ["Zr", 0.519, 0.974, 0.4005], ["Zr", 0.3651, 0.03, 0.2774], ["O", 0.1072, 0.3778, 0.4892], ["Si", 0.6199, 0.5298, 0.3726], ["O", 0.466, 0.0672, 0.4717], ["Zr", 0.2132, 0.7844, 0.5582], ["Zr", 0.2487, 0.2591, 0.6636], ["O", 0.1536, 0.3514, 0.7158], ["Zr", 0.6129, 0.2959, 0.6691], ["O", 0.2175, 0.9688, 0.5208], ["O", 0.4274, 0.6563, 0.6973], ["O", 0.7874, 0.5009, 0.6378], ["O", 0.6588, 0.6868, 0.4909], ["Zr", 0.9028, 0.6272, 0.7133], ["O", 0.8193, 0.149, 0.2461], ["Zr", 0.4848, 0.8424, 0.6439], ["O", 0.4657, 0.3634, 0.681], ["O", 0.675, 0.6831, 0.3435], ["O", 0.8819, 0.9355, 0.6208], ["O", 0.7225, 0.6843, 0.704], ["O", 0.7558, 0.5343, 0.4017], ["Zr", 0.5893, 0.1056, 0.5496], ["O", 0.5729, 0.8687, 0.5008], ["O", 0.4685, 0.1054, 0.6943], ["Zr", 0.2098, 0.558, 0.693], ["O", 0.2907, 0.6624, 0.5061], ["Zr", 0.904, 0.198, 0.4612], ["O", 0.2517, 0.269, 0.3571], ["O", 0.2541, 0.0948, 0.6244], ["Zr", 0.391, 0.3713, 0.2814], ["O", 0.5007, 0.4935, 0.422], ["O", 0.107, 0.885, 0.8632], ["O", 0.2533, 0.944, 0.7729], ["Zr", 0.0885, 0.0645, 0.3623], ["O", 0.8909, 0.0695, 0.5291], ["O", 0.0433, 0.7069, 0.4424], ["O", 0.7634, 0.4045, 0.8476], ["O", 0.1162, 0.5948, 0.3628], ["O", 0.635, 0.9814, 0.3232], ["O", 0.6007, 0.7542, 0.6137], ["O", 0.7383, 0.242, 0.623], ["O", 0.0157, 0.847, 0.7133], ["Zr", 0.5517, 0.4322, 0.5172], ["Zr", 0.3232, 0.66, 0.3379], ["Zr", 0.1528, 0.8089, 0.3651], ["O", 0.2057, 0.5899, 0.7782], ["O", 0.6766, 0.0031, 0.5958], ["O", 0.6154, 0.152, 0.7985], ["Zr", 0.1158, 0.5604, 0.4485], ["Zr", 0.2276, 0.951, 0.6855], ["O", 0.3313, 0.5212, 0.2948], ["O", 0.5553, 0.0951, 0.2461], ["O", 0.2122, 0.0021, 0.4164], ["Zr", 0.4723, 0.9715, 0.7642], ["Zr", 0.086, 0.9851, 0.7927], ["O", 0.8974, 0.1254, 0.6891], ["O", 0.7399, 0.3862, 0.7376], ["Zr", 0.9992, 0.2046, 0.7654], ["O", 0.2924, 0.8126, 0.3005], ["Zr", 0.8628, 0.7026, 0.4614], ["O", 0.9829, 0.4335, 0.2777], ["O", 0.1065, 0.8311, 0.6122], ["O", 0.3719, 0.4749, 0.5108], ["O", 0.6158, 0.9265, 0.7129], ["O", 0.2838, 0.5367, 0.4126], ["O", 0.9175, 0.0268, 0.3202], ["O", 0.7432, 0.0407, 0.4207], ["O", 0.1014, 0.1935, 0.598], ["O", 0.1269, 0.628, 0.8929], ["O", 0.3177, 0.8086, 0.4113], ["Zr", 0.7492, 0.8879, 0.3625], ["O", 0.0467, 0.5817, 0.536], ["Zr", 0.7333, 0.8622, 0.5469], ["O", 0.2716, 0.6675, 0.6115], ["O", 0.3307, 0.1813, 0.253], ["O", 0.4434, 0.0657, 0.3532], ["Si", 0.6867, 0.1242, 0.2849], ["Zr", 0.8896, 0.4515, 0.3432], ["O", 0.7338, 0.2576, 0.3265], ["Zr", 0.1723, 0.7409, 0.8267], ["Zr", 0.5362, 0.5722, 0.6606], ["O", 0.9547, 0.6687, 0.3244], ["O", 0.5636, 0.2718, 0.5653], ["Zr", 0.2106, 0.4836, 0.5621], ["Zr", 0.7908, 0.8987, 0.7], ["O", 0.5647, 0.5115, 0.5862], ["Zr", 0.8509, 0.4363, 0.5724], ["O", 0.5212, 0.7771, 0.3879], ["O", 0.3872, 0.8363, 0.823], ["O", 0.9031, 0.8697, 0.4068], ["O", 0.0124, 0.3817, 0.6012], ["Si", 0.7519, 0.3069, 0.7952], ["O", 0.5055, 0.4944, 0.2208], ["Si", 0.3144, 0.0692, 0.4697], ["O", 0.7905, 0.2445, 0.5194], ["O", 0.5542, 0.4069, 0.3274], ["O", 0.0502, 0.5925, 0.6856], ["Zr", 0.0686, 0.9929, 0.5762], ["O", 0.4122, 0.936, 0.5852], ["O", 0.8925, 0.9716, 0.7706], ["O", 0.151, 0.9537, 0.3139], ["O", 0.3074, 0.4564, 0.6284], ["O", 0.1057, 0.1609, 0.8213], ["O", 0.8903, 0.2892, 0.791], ["O", 0.915, 0.8364, 0.527], ["O", 0.9343, 0.3816, 0.4179], ["Zr", 0.47, 0.6743, 0.4652], ["O", 0.0654, 0.1658, 0.433], ["Zr", 0.262, 0.3438, 0.4373], ["O", 0.7694, 0.5153, 0.513], ["O", 0.3321, 0.8343, 0.697], ["O", 0.9775, 0.6493, 0.7895], ["H", 0.8901, 0.7009, 0.315], ["H", 0.8757, 0.1138, 0.2637], ["H", 0.5296, 0.5906, 0.2158], ["H", 0.9407, 0.3484, 0.2554], ["H", 0.0963, 0.897, 0.9023], ["H", 0.0464, 0.549, 0.909], ["H", 0.834, 0.502, 0.841], ["H", 0.2907, 0.6015, 0.7951]]}, "definitions": "The barrier for holes is the channel's valence edge less the insulator's, and that for electrons is the insulator's conduction edge less the channel's. By our own rule, the glass's valence edge passes over one filled level for every 20 anions, which in oxides usually puts it 0.2 to 0.7 eV under the highest, and with nitrogen can put it further. Its conduction edge passes over up to as many empty levels that are spread over fewer than ten atoms.", "run_times": ["r²SCAN and HSE06 on the channel in our DFT code, 2 runs (3 to 12 atoms): 8 to 30 s each on 16 vCPUs (AMD EPYC, Intel Xeon).", "melt, quench and vibrations of the glass with PET-MAD, 6 runs (99 atoms): 1,009 to 1,249 s each on 4 vCPUs (Intel Xeon).", "r²SCAN relaxation of the glass in our DFT code, 6 runs (99 atoms): 98 to 351 s each on 16 vCPUs (AMD EPYC, Intel Xeon).", "levels of the glass in our DFT code, once with HSE06 and twice with dielectric-dependent PBE0, 6 runs (99 atoms): 183 to 368 s each on 16 vCPUs (AMD EPYC).", "melt and quench of the film with PET-MAD, 16 runs (123 atoms): 1,449 to 3,021 s each on 4 vCPUs (AMD EPYC).", "relaxation of the sheet on the film with PET-MAD and D3, 16 runs (159 atoms): 525 to 698 s each on 4 vCPUs (AMD EPYC).", "r²SCAN+rVV10 relaxation of the stack in our DFT code, 16 runs (159 atoms): 65 to 202 s each on 16 vCPUs (AMD EPYC, Intel Xeon)."]}